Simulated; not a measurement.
{"formula": "CaMoN2", "space_group": "P6_3/mmc", "property": "electric field gradients and quadrupole couplings", "method": {"name": "r²SCAN", "program": "dft", "known_error": "In our tests on 74 crystals, 83 quadrupole couplings of various elements lay typically 10% from the measured ones, and within 25% four times in five, though small ones can be far off."}, "notes": ["The gradients are for atoms at rest. Vzz is the tensor's principal value of largest size. A coupling is the size of eQVzz/h, for the isotope's tabulated quadrupole moment Q (Stone, IAEA, INDC(NDS)-0833, 2021)."], "caution": "The crystal's structure or ground state is in some doubt; see the notes after the results.", "structure": {"cell": {"a": 3.02, "c": 11.372}, "sites": [["Ca", "2a", 0, 0, 0], ["Mo", "2c", "1/3", "2/3", 0.25], ["N", "4f", "1/3", "2/3", 0.6401]], "relaxed_in": "r²SCAN", "starting_structure": "a guess, made by putting other elements into another crystal's structure, and relaxing or resizing it with learned potentials"}, "values": {"sites": {"Ca": {"Vzz_1e21_V_per_m2": -4.11, "asymmetry": 0.0, "isotope": "43Ca", "quadrupole_coupling_size_MHz": 4.06, "highest_NQR_line_MHz": 0.87}, "Mo": {"Vzz_1e21_V_per_m2": -5.02, "asymmetry": 0.0, "isotope": "95Mo", "quadrupole_coupling_size_MHz": 2.67, "highest_NQR_line_MHz": 0.801}, "N": {"Vzz_1e21_V_per_m2": -2.43, "asymmetry": 0.0, "Vzz_axis": "along c", "isotope": "14N", "quadrupole_coupling_size_MHz": 1.2, "highest_NQR_line_MHz": 0.899}}}, "ground_state": {"method": "r²SCAN", "program": "dft", "energy_above_hull_meV_per_atom": 0, "magnetic_order": "none"}, "notes_on_the_results": {"notes": ["By Löwdin's projections, N's p orbital along the axis of Vzz holds 1.44 electrons, and the two across it 1.36 each on average. These counts move charge from anions to cations, so they compare only between sites with like neighbours, and to about 0.03 electron. In our tests an imbalance of under 0.2 electron followed the gradient poorly.", "The remaining notes are on the crystal's structure and ground state.", "In r²SCAN, a gap as narrow as this crystal's is often half the real one, or less."]}, "run_times": {"this_property": ["r²SCAN single point with electric field gradients (8 atoms, 576 k-points): 6 s on 4 vCPUs (AMD EPYC).", "r²SCAN single point (8 atoms, 576 k-points): 6 s on 4 vCPUs (AMD EPYC).", "Together these used 48 vCPU-seconds."]}}